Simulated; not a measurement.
{"formula": "K2HgPdF6", "space_group": "P2_1/c", "property": "relaxed structure and formation energy", "method": {"name": "r²SCAN", "program": "dft", "known_error": "On oxides and halides in our tests, it missed measured formation enthalpies by 0.07 eV per atom and volumes by 1% on average. Its competing phases and elements may have used any of our builds. Put on one zero, their energies agreed within 0.13 meV per atom in nine of ten, but about one magnetic run in fifty ended in another state."}, "notes": ["The values with spin–orbit coupling rest on a further run, with no atom moved. All the others leave it out.", "The hull is built from a list of measured and predicted phases of these elements, in the same method. Most of those were relaxed by a learned potential and then loosely by DFT, which in a few left the potential's cell as it was.", "In our tests the cohesive energies of 22 transition metals missed by 0.4 eV per atom on average, and a compound carries its elements' errors in proportion.", "A label such as F1 counts that element's sites, in the structure's order.", "The formation energy is relative to bcc K, solid Hg, fcc Pd (ferromagnetic in r²SCAN, unlike the real metal; the moments lower that metal by about 10 meV per Pd atom) and F₂ molecules.", "In our tests on compounds of Rh, Ir, Pd, Pt or Au with oxygen or a halogen, the gap in r²SCAN was typically 30 to 50% narrower than HSE06's, which may itself be too wide.", "With spin–orbit coupling a gap in r²SCAN is usually too narrow, so it needn't be nearer the real one than the gap without."], "structure": {"cell": {"a": 5.024, "b": 6.178, "c": 12.588, "beta": 116.93}, "sites": [["K", "4e", 0.2798, 0.0643, 0.7429], ["Hg", "2a", 0, 0, 0], ["Pd", "2d", 0.5, 0, 0.5], ["F", "4e", 0.1119, 0.0201, 0.1791], ["F", "4e", 0.3324, 0.6811, 0.0835], ["F", "4e", 0.4568, 0.2428, 0.0835]], "relaxed_in": "r²SCAN", "before_relaxation": {"source": "a calculated one from the Alexandria database", "space_group": "P2_1/c", "cell": {"a": 5.758, "b": 6.184, "c": 11.977, "beta": 117.25}, "sites": [["K", "4e", 0.2876, 0.0508, 0.7523], ["Hg", "2a", 0, 0, 0], ["Pd", "2d", 0.5, 0, 0.5], ["F", "4e", 0.0933, 0.0352, 0.1894], ["F", "4e", 0.3333, 0.6926, 0.0783], ["F", "4e", 0.405, 0.244, 0.0733]]}}, "values": {"formation_energy_eV_per_atom": -2.135, "energy_above_hull_meV_per_atom": 23, "cohesive_energy_eV_per_atom": 3.29, "band_gap_eV": 2.42, "gap_is_direct": false, "least_direct_gap_eV": 2.43, "density_g_per_cm3": 4.76, "volume_Å3_per_atom": 17.41, "magnetic_order": "none", "formation_energy_with_spin_orbit_eV_per_atom": -2.132, "band_gap_with_spin_orbit_eV": 2.32, "least_direct_gap_with_spin_orbit_eV": 2.32, "dimensions_of_bonding": 3, "is_polar": false, "nearest_neighbours_Å": {"Pd–F": 1.97, "Hg–F": 2.06, "K–F": 2.62}, "neighbours": {"K": "7 F at 2.62 to 2.80 Å", "Hg": "6 F (2 at 2.06, 2 at 2.49 and 2 at 2.54 Å, the nearest two 180° apart)", "Pd": "4 F at 1.97 Å [PdF₄ square]", "F1": "1 Hg at 2.06 Å and 3 K (1 at 2.62, 1 at 2.71 and 1 at 2.80 Å)", "F2": "1 Pd at 1.97 Å, 1 Hg at 2.49 Å and 2 K at 2.62 and 2.68 Å", "F3": "1 Pd at 1.97 Å, 1 Hg at 2.54 Å and 2 K at 2.74 and 2.80 Å"}, "shortest_distances_of_other_pairs_Å": {"K–Hg": 3.62, "K–Pd": 3.71, "K–K": 3.76, "Hg–Pd": 3.98}, "lowest_mixture_of_other_formulas": [{"formula": "K2PdF6", "space_group": "P-3m1", "share_of_atoms": 0.45, "formation_energy_eV_per_atom": -2.335, "structure_is_from": "the Materials Project"}, {"formula": "K2PdF4", "space_group": "C2/m", "share_of_atoms": 0.35, "formation_energy_eV_per_atom": -2.387, "structure_is_from": "the Materials Project"}, {"formula": "HgF", "space_group": "I4/mmm", "share_of_atoms": 0.2, "formation_energy_eV_per_atom": -1.358, "structure_is_from": "the Materials Project"}], "energy_above_that_mixture_meV_per_atom": 23}, "notes_on_the_results": {"notes": ["DFT reaches this structure both by itself and after a learned potential has taken the relaxation's first steps. No distortion of lower symmetry was looked for, except any that an order of spins or orbitals brings, so the crystal may be unstable against one.", "Through its 6 F, Hg shares corners with 4 Pd. Through its 4 F, Pd shares corners with 4 Hg. That count leaves out K.", "Another structure of this formula, one from the Materials Project in space group Fm-3m, lies 29 meV per atom above the crystal.", "No moments survive from a start with parallel spins.", "The band gap is indirect, from Γ to the zone-boundary point k = (0.5, 0.5, −1). The least direct gap lies at the zone-boundary point k = (0.5, 0.5, −0.5). Here k is in the reciprocal axes of the conventional cell."]}, "run_times": {"relaxation_and_ground_state": ["The learned potential PET-MAD, first guess at the structure, which DFT may not use (20 atoms): 11 s on 4 vCPUs (Intel Xeon).", "r²SCAN single point, 3 runs (20 atoms): from 16 s (16 k-points) to 49 s (24 k-points, spin-polarised) on 4 vCPUs (Intel Xeon), summing to 93 s.", "r²SCAN single point (20 atoms, 120 k-points): 14 s on 16 vCPUs (Intel Xeon).", "r²SCAN relaxation, 2 runs (20 atoms): 14 s (18 k-points, 8 steps) and 23 s (24 k-points, 6 steps) on 16 vCPUs (Intel Xeon).", "r²SCAN relaxation (20 atoms, 16 k-points, 2 steps): 18 s on 4 vCPUs (Intel Xeon).", "r²SCAN single point with band energies, 2 runs (20 atoms, 24 k-points): 18 s (bands at 42 k-points) and 20 s (bands at 74 k-points) on 16 vCPUs (Intel Xeon).", "r²SCAN+SOC single point with band energies, 2 runs (20 atoms, 16 k-points): 27 s (bands at 13 k-points) and 29 s (with a search for the band edges over many further k-points) on 16 vCPUs (Intel Xeon).", "Together these used 47 vCPU-minutes."]}}